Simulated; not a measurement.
{"formula": "InSb", "space_group": "F-43m", "property": "a first look at the phonon spectrum and its stability", "method": {"name": "harmonic phonons in a learned potential, starting from the crystal as relaxed in r²SCAN+rVV10", "program": "the learned potential PET-OMAD", "settings": {"potential": "PET-OMAD"}, "run_in": "PET-OMAD", "by_quantity": ["standard entropy: PET-OMAD, harmonic, on a structure that the potential relaxed and DFT didn't, at 298 K", "heat capacity: PET-OMAD, harmonic, at constant volume, on a structure that the potential relaxed and DFT didn't, at 298 K", "highest phonon at Γ without LO–TO splitting: PET-OMAD, harmonic, on a structure that the potential relaxed and DFT didn't"], "in_general": "The potential, and not DFT, relaxes the crystal. Force constants come from moving each atom in a supercell. A potential has no electric fields or spins, so the LO–TO splitting is missing. In PET-MAD, 14 of 217 non-magnetic crystals known at room temperature have imaginary modes, and nine in ten of the stable ones' entropies lie within 8% of measured ones (CRC Handbook; Robie and Hemingway, 1995). The potential gives the forces, and no DFT is run. Our own scripts relax the crystal, and find the force constants and frequencies at the calculated wavevectors. phonopy interpolates, and the scripts sum over its modes."}, "notes": ["Dispersion: every mode's frequency in cm⁻¹ along three lines from Γ, in the reciprocal axes of the conventional cell, up to the wave that doubles the primitive cell. A point with * is interpolated."], "structure": {"cell": {"a": 6.522}, "sites": [["In", "4a", 0, 0, 0], ["Sb", "4c", 0.25, 0.25, 0.25]], "relaxed_in": "r²SCAN+rVV10", "starting_structure": "a measured one from the Crystallography Open Database"}, "values": {"has_no_imaginary_phonon_by_a_learned_potential": true, "lowest_optical_phonon_at_Γ_(negative_if_imaginary)_by_a_learned_potential_in_cm⁻¹": 175, "highest_phonon_at_Γ_without_the_LO_shift_by_a_learned_potential_in_cm⁻¹": 175, "lowest_phonon_among_the_waves_that_double_the_cell_(negative_if_imaginary)_by_a_learned_potential_in_cm⁻¹": 40, "most_imaginary_phonon_(negative_or_0_if_there_is_none)_by_a_learned_potential_in_cm⁻¹": 0, "top_of_the_phonon_spectrum_by_a_learned_potential_in_cm⁻¹": 180, "mean_phonon_frequency_by_a_learned_potential_in_cm⁻¹": 118, "ratio_of_the_lowest_phonon_gap's_upper_edge_to_its_lower_(1_if_there_is_no_gap)_by_a_learned_potential": 1, "zero-point_energy_by_a_learned_potential_in_meV_per_atom": 21.9, "vibrational_entropy_at_298_K_by_a_learned_potential_in_J/(K·mol_of_atoms)": 43.2, "harmonic_heat_capacity_at_298_K_by_a_learned_potential_in_J/(K·mol_of_atoms)": 24.1}, "notes_on_the_results": {"notes": ["Harmonic phonons in the learned potential PET-OMAD, which learned PBEsol, from moving each atom in a supercell at least 22 Å across. The potential itself relaxed the crystal, to 34.60 Å³ per atom, and every value here is for that structure, which DFT didn't relax. The potential has no electric fields, so a polar insulator's LO–TO splitting is missing, and the top of its spectrum may be too low.", "Stability: no mode is imaginary at the wavevectors that were calculated, and the interpolation finds none between them, though it can miss a weak instability to a uniform strain.", "At Γ the optical modes are at 175 (×3) cm⁻¹. The whole spectrum's top is 180 cm⁻¹.", "On the zone's boundary, where a wave doubles the cell, the lowest mode at each point is 40 cm⁻¹ at L and 47 cm⁻¹ at X. The softest has 52% of its kinetic energy on In and 48% on Sb, and moves the atoms mostly across the wavevector.", "The spectrum has no gap wider than 6 cm⁻¹.", "The mean frequency is 118 cm⁻¹. By element it is 113 for In and 122 for Sb. At 298 K the root-mean-square displacement along one axis is 0.117 Å for In and 0.107 Å for Sb.", "The zero-point energy is 21.9 meV per atom, and the vibrational free energy, with it, is −54 meV per atom at 298 K, −219 at 600 K and −497 at 1000 K. At 298 K the entropy is 43.2 and the heat capacity at constant volume 24.1 J/(K·mol of atoms), which is 97% of 3R. These leave out anharmonicity, thermal expansion and any part of the electrons or spins.", "Along (ζ, 0, 0), ζ = 0: 0 (×3), 175 (×3); ζ = 1/4*: 28 (×2), 43, 174 (×2), 179; ζ = 1/2: 43 (×2), 85, 169 (×2), 177; ζ = 3/4*: 46 (×2), 119, 165, 169 (×2); ζ = 1: 47 (×2), 145, 147, 170 (×2).", "Along (ζ, ζ, 0), ζ = 0: as above; ζ = 1/4: 28, 38, 64, 170, 173, 180; ζ = 1/2: 45, 57, 105, 155, 169, 179; ζ = 3/4: 48, 58, 131, 140, 169, 178; ζ = 1: 47 (×2), 145, 147, 170 (×2).", "Along (ζ, ζ, ζ), ζ = 0: as above; ζ = 1/8*: 21 (×2), 42, 174 (×2), 178; ζ = 1/4*: 33 (×2), 80, 172 (×2), 176; ζ = 3/8*: 39 (×2), 111, 166, 171 (×2); ζ = 1/2: 40 (×2), 125, 160, 171 (×2)."]}, "run_times": {"this_calculation": ["The learned potential PET-OMAD, relaxation, and finite-displacement phonons in a supercell (256 atoms, 12 displacements): 15 s on 4 vCPUs (AMD EPYC).", "phonopy, phonon spectrum and thermal properties from given force constants (2 atoms): 1 s on 4 vCPUs (AMD EPYC).", "phonopy, phonon dispersion from given force constants (2 atoms): 1 s on 4 vCPUs (AMD EPYC).", "Together these used 68 vCPU-seconds."]}}